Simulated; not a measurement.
{"formula": "Si3N4", "space_group": "Fd-3m", "property": "Seebeck coefficient against doping and temperature", "of": {"carriers": "holes"}, "method": {"name": "Boltzmann equation at a constant relaxation time, on HSE06's bands with spin–orbit coupling, as our own script fitted them to its levels and r²SCAN's", "program": "The DFT code and BoltzTraP2 26.3.1"}, "notes": ["BoltzTraP2 interpolated the bands from 240 k-points that symmetry leaves distinct, and misses further points near the edges by about 2 meV.", "Each mass is that of one parabolic band with as many holes and the same conductivity or Seebeck coefficient.", "While one sign of carrier conducts, the coefficient depends on how the relaxation time changes with energy, and not on its length. The second set of values has scattering in proportion to the density of states, which in doped crystals missed measurements by more, nearly always falling short, and sometimes had the wrong sign.", "Doping only moves the Fermi level in the static crystal's bands, which is crude at 10²¹ per cm³. Phonon drag and polarons are left out, and whether the crystal can be so doped or so heated isn't calculated.", "The remaining notes are on the crystal's structure and ground state.", "The gap in r²SCAN is typically 20 to 30% too narrow, by our tests."], "caution": "Some of these results are doubtful; see the notes after them.", "values": {"net_doping_per_cm3": [1e+18, 1e+19, 1e+20, 1e+21], "seebeck_coefficient_microvolt_per_K": {"300 K": [723, 525, 327, 138], "600 K": [794, 595, 397, 202], "900 K": [834, 636, 438, 241]}, "seebeck_coefficient_with_scattering_by_density_of_states_microvolt_per_K": {"300 K": [692, 494, 299, 122], "600 K": [767, 569, 371, 177], "900 K": [804, 606, 407, 210]}, "conductivity_over_relaxation_time_1e18_per_ohm_m_s": {"300 K": [0.034, 0.34, 3.4, 32], "600 K": [0.031, 0.31, 3.1, 30], "900 K": [0.028, 0.28, 2.8, 27]}, "fermi_level_below_the_valence_band_top_eV": {"300 K": [-0.16, -0.1, -0.04, 0.04], "600 K": [-0.36, -0.25, -0.12, 0.01], "900 K": [-0.59, -0.41, -0.23, -0.04]}, "conductivity_mass_in_electron_masses": {"300 K": [0.82, 0.82, 0.83, 0.87], "600 K": [0.91, 0.91, 0.91, 0.94], "900 K": [1.0, 1.0, 1.0, 1.0]}, "seebeck_mass_in_electron_masses": {"300 K": [5.9, 5.9, 5.9, 5.5], "600 K": [5.1, 5.1, 5.1, 4.9], "900 K": [4.7, 4.7, 4.7, 4.5]}, "highest_power_factor_over_relaxation_time_1e10_W_per_m_K2_s": {"300 K": 64, "600 K": 120, "900 K": 160}, "doping_at_that_power_factor_per_cm3": {"300 K": 7e+20, "600 K": 1e+21, "900 K": 1e+21}, "seebeck_coefficient_at_that_power_factor_microvolt_per_K": {"300 K": 165, "600 K": 202, "900 K": 241}, "gap_of_these_bands_eV": 4.75}, "structure": {"origin_choice": 2, "cell": {"a": 7.73}, "sites": [["Si", "8a", 0.125, 0.125, 0.125], ["Si", "16d", 0.5, 0.5, 0.5], ["N", "32e", 0.2574, 0.2574, 0.2574]], "relaxed_in": "r²SCAN", "starting_structure": "a calculated one from the Open Quantum Materials Database"}, "ground_state": {"method": "r²SCAN", "program": "dft", "energy_above_hull_meV_per_atom": 161, "magnetic_order": "none"}, "notes_on_the_results": {"notes": ["The bands are r²SCAN's, corrected by a fit to HSE06's own levels at 46 k-points. Near the edges the fit misses a point that is left out of it by about 1 meV, on average.", "The bands have a gap of 4.75 eV, against a gap of 4.02 eV in r²SCAN with spin–orbit coupling.", "Within 0.3 eV of their top, the valence bands have maxima at a point near k = (0.33, 0.33, 0) (12 valleys), at Γ (one valley, 0.06 eV lower) and at Γ (one valley, shared by 3 bands, 0.20 eV lower). Here k is in the reciprocal axes of the conventional cell. Valleys with a barrier of under 15 meV between them count as one.", "The highest power factor is sought among the dopings of 10¹⁷ to 10²¹ per cm³ that give the coefficient the carriers' own sign, and leave the Fermi level within 0.5 eV of the gap. At 600 and 900 K it is still rising at one of those limits.", "The remaining notes are on the crystal's structure and ground state.", "The crystal lies 161 meV per atom above another structure of this formula, a measured one (COD 2102550) in space group P6_3/m."], "on_the_method": {"known_error": "In our only tests with gaps over 1 eV in r²SCAN, on three oxides and TiCoSb, whose gaps reach 2.2 eV, it fell short of all 14 measured coefficients, typically by a third."}}, "run_times": {"this_property": ["r²SCAN+SOC single point with band energies, 3 runs (14 atoms, 5×5×5 k-mesh): from 7 s (bands at 20 k-points) to 18 s (bands at 150 k-points) on 16 vCPUs (AMD EPYC), summing to 37 s.", "r²SCAN+SOC single point with band energies, 3 runs (14 atoms, 5×5×5 k-mesh): from 11 s (bands at 5 k-points) to 12 s (bands at 8 k-points) on 4 vCPUs (AMD EPYC), summing to 34 s.", "Gaussian-process model of a hybrid's correction to the bands, 3 runs: 1 to 2 s each on 4 vCPUs (AMD EPYC), summing to 5 s.", "HSE06+SOC single point with band energies, 2 runs (14 atoms, 4×4×4 k-mesh, light settings): 53 s (bands at 17 k-points) and 69 s (bands at 21 k-points) on 16 vCPUs (AMD EPYC).", "BoltzTraP2, band interpolation and Boltzmann transport (14 atoms, 11 bands, 240 irreducible k-points): 7 s on 4 vCPUs (AMD EPYC).", "BoltzTraP2, band interpolation and search for valleys (14 atoms, 11 bands, 240 irreducible k-points): 4 s on 4 vCPUs (AMD EPYC).", "Together these used 46 vCPU-minutes."]}}